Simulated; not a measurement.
{"formula": "Tl3La2NpSe6", "space_group": "C2/m", "property": "band gap", "method": {"name": "HSE06, without phonons or spin–orbit coupling", "program": "dft", "known_error": "We have no test on such magnets, and in our tests on four magnetic dioxides of actinides HSE06 missed the measured gap by 0.3 eV on average."}, "notes": ["Whether the gap is direct is judged in the zone of the magnetic cell, which is twice as large as the crystal's primitive cell and folds its bands.", "Spin–orbit coupling, which is left out, splits a partly filled f shell, and may change this gap markedly.", "The remaining notes are on the crystal's structure and ground state.", "A partly filled 5f shell has several states in r²SCAN, and a calculation can end in one that is up to 0.1 eV per atom above the lowest, with another gap and another ranking of the magnetic orders.", "The ground state's moments on neptunium are the spins alone, without the orbital moments that spin–orbit coupling brings. The real moments on neptunium, and their order, may be quite different, or they may vanish.", "r²SCAN puts the filled 5f levels of neptunium too high and the empty ones too low, so the real gap may be much wider than r²SCAN's.", "r²SCAN+rVV10 can choose the wrong magnetic order, or give one to a crystal that really has none."], "caution": "The crystal's structure or ground state is in some doubt; see the notes after the results.", "values": {"band_gap_eV": 2.12, "gap_type": "direct", "least_direct_gap_eV": 2.12, "band_gap_with_spin_orbit_eV": null}, "structure": {"cell": {"a": 7.532, "b": 13.044, "c": 8.011, "beta": 108.26}, "sites": [["Tl", "2a", 0, 0, 0], ["Tl", "4g", 0, 0.3327, 0], ["La", "4h", 0, 0.1666, 0.5], ["Np", "2d", 0, 0.5, 0.5], ["Se", "4i", 0.2443, 0, 0.7145], ["Se", "8j", 0.2345, 0.3364, 0.7126]], "relaxed_in": "r²SCAN+rVV10", "starting_structure": "a calculated one from the Alexandria database"}, "ground_state": {"method": "r²SCAN+rVV10", "program": "dft", "energy_above_hull_meV_per_atom": 0, "band_gap_eV": 1.64, "band_gap_with_spin_orbit_eV": 1.39, "magnetic_order": "antiferromagnetic"}, "notes_on_the_results": {"notes": ["HSE06 was started in more than one way, since it can stay in whichever state of an open shell it begins with.", "The run that is given began from a filling of the orbitals that a search in PBEsol+U had found, with a U on the d or f orbitals in its semilocal first stage alone.", "It ends 0.2 meV per atom below the state that HSE06 reaches from r²SCAN+rVV10's moments alone, on the same structure.", "Another state of the electrons lies only 0.2 meV per atom above this one in HSE06, and has a gap of about 2.0 eV, so the result hangs on a very small difference in energy.", "HSE06 with spin–orbit coupling isn't set up here for magnets. The change that the coupling makes in r²SCAN+rVV10 would leave a gap of 1.87 eV, but what it does to this partly filled shell there needn't hold in HSE06.", "The remaining notes are on the crystal's structure and ground state.", "The spins lie 7.5 Å or more apart and hardly couple, so they would be paramagnetic at all but the lowest temperatures.", "The ground state's band edges weren't searched for again with spin–orbit coupling, so its gap with that may be too wide."]}, "run_times": {"this_property": ["HSE06 single point with band energies, 2 runs (24 atoms, 12 k-points, bands at 4 k-points, spin-polarised): 15 to 27 min each on 32 vCPUs (Intel Xeon).", "PBEsol+U single point, 2 runs (24 atoms, 4 k-points, spin-polarised): 46 s to 3.1 min each on 4 vCPUs (Intel Xeon).", "PBEsol+U search for the lowest filling of the orbitals (24 atoms, 4 k-points, spin-polarised, light settings): 7.3 min on 4 vCPUs (Intel Xeon).", "Together these used 23 vCPU-hours."]}}